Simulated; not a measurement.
{"formula": "Cs3Mo2Br9", "space_group": "P6_3/mmc", "property": "infrared spectrum", "method": {"name": "r²SCAN+U+rVV10 (U = 2.7 eV on Mo), from the harmonic vibrations at Γ and the Born charges, with those charges from Berry phases, and with the electronic permittivity in HSE06", "program": "dft", "known_error": "In our tests of r²SCAN on 200 measured infrared and Raman lines of 41 crystals, half of the frequencies were within 1.6% and nine in ten within 7%, soft ones worst, but no intensity was compared with a measurement; none of those tests was on a magnet."}, "notes": ["By symmetry, the optical modes are 5A1g + 6E1g + 8E2g, seen in Raman spectra alone; 5A2u + 7E1u, seen in infrared spectra alone; and A1u + 2A2g + 6B1g + 2B1u + B2g + 5B2u + 6E2u, seen in neither.", "Only a few kinds of bond are examined in naming a mode's motion, so it may also stretch others.", "The magnetic order has less symmetry than the atoms, and the modes are averaged over its domains, so any splitting that it causes is left out.", "The lines are at their harmonic, transverse frequencies. Stability away from Γ wasn't calculated. Intensities are areas, averaged over directions and for a mole of the formula as it's written. A relative one has the largest as 100, and is null where symmetry forbids the line. Brackets give the direction of the field that is absorbed. Only the main shares of the kinetic energy are given.", "The remaining notes are on the crystal's structure and ground state.", "r²SCAN+U+rVV10 can choose the wrong magnetic order, or give one to a crystal that really has none."], "caution": "Some of these results are doubtful; see the notes after them.", "values": {"infrared_active_lines": 12, "strongest_line_cm-1": 243, "its_intensity_km_per_mol": 348, "total_intensity_km_per_mol": 798, "highest_polar_longitudinal_frequency_cm-1": 255, "lines": [{"frequency_cm-1": 20, "symmetry": "E2u", "relative_intensity": null, "raman_active": false, "kinetic_energy": "Br 56%, Cs 39%", "motion": "turns Mo₂Br₉ groups"}, {"frequency_cm-1": 21, "symmetry": "E2g", "relative_intensity": null, "raman_active": true, "kinetic_energy": "Br 58%, Cs 25%, Mo 18%", "motion": "shifts Mo₂Br₉ groups"}, {"frequency_cm-1": 33, "symmetry": "B1g", "relative_intensity": null, "raman_active": false, "kinetic_energy": "Br 48%, Cs 39%", "motion": "shifts Mo₂Br₉ groups"}, {"frequency_cm-1": 34, "symmetry": "E1g", "relative_intensity": null, "raman_active": true, "kinetic_energy": "Br 70%, Cs 21%", "motion": "turns Mo₂Br₉ groups"}, {"frequency_cm-1": 42, "symmetry": "A2g", "relative_intensity": null, "raman_active": false, "kinetic_energy": "Br 100%", "motion": "turns Mo₂Br₉ groups"}, {"frequency_cm-1": 44, "symmetry": "E1u (⊥ c)", "relative_intensity": 2, "raman_active": false, "kinetic_energy": "Cs 69%, Br 29%"}, {"frequency_cm-1": 47, "symmetry": "B1u", "relative_intensity": null, "raman_active": false, "kinetic_energy": "Br 100%", "motion": "turns Mo₂Br₉ groups"}, {"frequency_cm-1": 47, "symmetry": "E2g", "relative_intensity": null, "raman_active": true, "kinetic_energy": "Cs 89%"}, {"frequency_cm-1": 47, "symmetry": "B2u", "relative_intensity": null, "raman_active": false, "kinetic_energy": "Cs 72%, Br 24%"}, {"frequency_cm-1": 49, "symmetry": "A1g", "relative_intensity": null, "raman_active": true, "kinetic_energy": "Cs 92%"}, {"frequency_cm-1": 50, "symmetry": "E1g", "relative_intensity": null, "raman_active": true, "kinetic_energy": "Cs 70%, Br 28%"}, {"frequency_cm-1": 51, "symmetry": "A2u (∥ c)", "relative_intensity": 2, "raman_active": false, "kinetic_energy": "Cs 87%"}, {"frequency_cm-1": 52, "symmetry": "B1g", "relative_intensity": null, "raman_active": false, "kinetic_energy": "Cs 94%"}, {"frequency_cm-1": 55, "symmetry": "B1g", "relative_intensity": null, "raman_active": false, "kinetic_energy": "Cs 63%, Br 23%"}, {"frequency_cm-1": 56, "symmetry": "A2u (∥ c)", "relative_intensity": 12, "raman_active": false, "kinetic_energy": "Cs 79%, Br 16%"}, {"frequency_cm-1": 56, "symmetry": "E2g", "relative_intensity": null, "raman_active": true, "kinetic_energy": "Br 63%, Cs 34%"}, {"frequency_cm-1": 58, "symmetry": "B2g", "relative_intensity": null, "raman_active": false, "kinetic_energy": "Br 100%", "motion": "bends Mo₂Br₉ groups"}, {"frequency_cm-1": 58, "symmetry": "E2u", "relative_intensity": null, "raman_active": false, "kinetic_energy": "Cs 59%, Br 34%"}, {"frequency_cm-1": 59, "symmetry": "E1u (⊥ c)", "relative_intensity": 25, "raman_active": false, "kinetic_energy": "Cs 70%, Br 21%"}, {"frequency_cm-1": 62, "symmetry": "E2g", "relative_intensity": null, "raman_active": true, "kinetic_energy": "Br 55%, Cs 39%"}, {"frequency_cm-1": 62, "symmetry": "A1u", "relative_intensity": null, "raman_active": false, "kinetic_energy": "Br 100%", "motion": "bends Mo₂Br₉ groups"}, {"frequency_cm-1": 67, "symmetry": "E1u (⊥ c)", "relative_intensity": 5, "raman_active": false, "kinetic_energy": "Br 80%, Cs 20%", "motion": "bends Mo₂Br₉ groups"}, {"frequency_cm-1": 79, "symmetry": "A1g", "relative_intensity": null, "raman_active": true, "kinetic_energy": "Br 75%, Mo 18%", "motion": "bends Mo₂Br₉ groups"}, {"frequency_cm-1": 80, "symmetry": "B2u", "relative_intensity": null, "raman_active": false, "kinetic_energy": "Br 55%, Cs 26%, Mo 19%", "motion": "bends Mo₂Br₉ groups"}, {"frequency_cm-1": 82, "symmetry": "A2g", "relative_intensity": null, "raman_active": false, "kinetic_energy": "Br 100%", "motion": "bends Mo₂Br₉ groups"}, {"frequency_cm-1": 83, "symmetry": "B1u", "relative_intensity": null, "raman_active": false, "kinetic_energy": "Br 100%", "motion": "bends Mo₂Br₉ groups"}, {"frequency_cm-1": 83, "symmetry": "E2u", "relative_intensity": null, "raman_active": false, "kinetic_energy": "Br 96%", "motion": "bends Mo₂Br₉ groups"}, {"frequency_cm-1": 86, "symmetry": "E1g", "relative_intensity": null, "raman_active": true, "kinetic_energy": "Br 87%", "motion": "bends Mo₂Br₉ groups"}, {"frequency_cm-1": 92, "symmetry": "E1u (⊥ c)", "relative_intensity": 1, "raman_active": false, "kinetic_energy": "Br 93%", "motion": "bends Mo₂Br₉ groups"}, {"frequency_cm-1": 95, "symmetry": "E2g", "relative_intensity": null, "raman_active": true, "kinetic_energy": "Br 91%", "motion": "bends Mo₂Br₉ groups"}, {"frequency_cm-1": 103, "symmetry": "E1g", "relative_intensity": null, "raman_active": true, "kinetic_energy": "Br 83%", "motion": "bends Mo₂Br₉ groups"}, {"frequency_cm-1": 105, "symmetry": "A2u (∥ c)", "relative_intensity": 4, "raman_active": false, "kinetic_energy": "Br 92%", "motion": "bends Mo₂Br₉ groups"}, {"frequency_cm-1": 105, "symmetry": "E2u", "relative_intensity": null, "raman_active": false, "kinetic_energy": "Br 82%, Mo 16%", "motion": "bends Mo₂Br₉ groups"}, {"frequency_cm-1": 106, "symmetry": "B1g", "relative_intensity": null, "raman_active": false, "kinetic_energy": "Br 92%", "motion": "bends Mo₂Br₉ groups"}, {"frequency_cm-1": 107, "symmetry": "E2g", "relative_intensity": null, "raman_active": true, "kinetic_energy": "Br 90%", "motion": "bends Mo₂Br₉ groups"}, {"frequency_cm-1": 107, "symmetry": "E1u (⊥ c)", "relative_intensity": 2, "raman_active": false, "kinetic_energy": "Br 90%", "motion": "bends Mo₂Br₉ groups"}, {"frequency_cm-1": 112, "symmetry": "B2u", "relative_intensity": null, "raman_active": false, "kinetic_energy": "Br 84%", "motion": "bends Mo₂Br₉ groups"}, {"frequency_cm-1": 112, "symmetry": "A1g", "relative_intensity": null, "raman_active": true, "kinetic_energy": "Br 83%, Mo 17%", "motion": "bends Mo₂Br₉ groups"}, {"frequency_cm-1": 130, "symmetry": "E1g", "relative_intensity": null, "raman_active": true, "kinetic_energy": "Br 92%", "motion": "stretches Mo–Br antisymmetrically"}, {"frequency_cm-1": 130, "symmetry": "E2u", "relative_intensity": null, "raman_active": false, "kinetic_energy": "Br 91%", "motion": "stretches Mo–Br antisymmetrically"}, {"frequency_cm-1": 158, "symmetry": "E2g", "relative_intensity": null, "raman_active": true, "kinetic_energy": "Br 98%", "motion": "stretches Mo–Br"}, {"frequency_cm-1": 159, "symmetry": "E1u (⊥ c)", "relative_intensity": 2, "raman_active": false, "kinetic_energy": "Br 97%", "motion": "stretches Mo–Br"}, {"frequency_cm-1": 163, "symmetry": "A2u (∥ c)", "relative_intensity": 8, "raman_active": false, "kinetic_energy": "Br 86%", "motion": "stretches Mo–Br"}, {"frequency_cm-1": 166, "symmetry": "B1g", "relative_intensity": null, "raman_active": false, "kinetic_energy": "Br 89%", "motion": "stretches Mo–Br"}, {"frequency_cm-1": 178, "symmetry": "B2u", "relative_intensity": null, "raman_active": false, "kinetic_energy": "Br 97%", "motion": "stretches Mo–Br symmetrically"}, {"frequency_cm-1": 179, "symmetry": "A1g", "relative_intensity": null, "raman_active": true, "kinetic_energy": "Br 96%", "motion": "stretches Mo–Br symmetrically"}, {"frequency_cm-1": 226, "symmetry": "E1g", "relative_intensity": null, "raman_active": true, "kinetic_energy": "Mo 60%, Br 40%", "motion": "stretches Mo–Br antisymmetrically"}, {"frequency_cm-1": 229, "symmetry": "A2u (∥ c)", "relative_intensity": 67, "raman_active": false, "kinetic_energy": "Mo 57%, Br 43%", "motion": "stretches Mo–Br"}, {"frequency_cm-1": 229, "symmetry": "E2u", "relative_intensity": null, "raman_active": false, "kinetic_energy": "Mo 59%, Br 41%", "motion": "stretches Mo–Br antisymmetrically"}, {"frequency_cm-1": 240, "symmetry": "E2g", "relative_intensity": null, "raman_active": true, "kinetic_energy": "Mo 65%, Br 35%", "motion": "stretches Mo–Br"}, {"frequency_cm-1": 243, "symmetry": "E1u (⊥ c)", "relative_intensity": 100, "raman_active": false, "kinetic_energy": "Mo 64%, Br 36%", "motion": "stretches Mo–Br"}, {"frequency_cm-1": 245, "symmetry": "B1g", "relative_intensity": null, "raman_active": false, "kinetic_energy": "Mo 58%, Br 42%", "motion": "stretches Mo–Br"}, {"frequency_cm-1": 248, "symmetry": "B2u", "relative_intensity": null, "raman_active": false, "kinetic_energy": "Mo 61%, Br 39%", "motion": "stretches Mo–Br symmetrically"}, {"frequency_cm-1": 248, "symmetry": "A1g", "relative_intensity": null, "raman_active": true, "kinetic_energy": "Mo 60%, Br 40%", "motion": "stretches Mo–Br symmetrically"}]}, "structure": {"cell": {"a": 7.562, "c": 18.949}, "sites": [["Cs", "2b", 0, 0, 0.25], ["Cs", "4f", "1/3", "2/3", 0.0732], ["Mo", "4f", "1/3", "2/3", 0.6621], ["Br", "6h", 0.5046, 0.0092, 0.25], ["Br", "12k", 0.17, 0.34, 0.5878]], "relaxed_in": "r²SCAN+U+rVV10 (U = 2.7 eV on Mo)", "starting_structure": "a measured one from the Crystallography Open Database"}, "ground_state": {"method": "r²SCAN+U+rVV10", "program": "dft", "energy_above_hull_meV_per_atom": 0, "magnetic_order": "antiferromagnetic"}, "notes_on_the_results": {"notes": ["Those differ slightly, which adds to the error of any difference between the runs, and can by itself fail a check.", "The field's k-mesh was a little too coarse. So HSE06's response is corrected by half of the change that PBEsol+U shows from that mesh to a converged one, since HSE06's electronic permittivity changed by about that share in our tests. Uncorrected, the mean electronic permittivity is 3.41. In our tests HSE06's electronic permittivity was 5% below the measured one in MnO, and 7 to 25% below PBEsol+U's in four oxides.", "The Born charges, as means over directions and each element's atoms, are 1.35 for Cs, 2.26 for Mo and −0.95 for Br. A line's dipole needn't follow from the mean Born charges, since their principal values run from −1.56 to −0.39 for Br.", "The remaining notes are on the crystal's structure and ground state.", "A U works against bonds between atoms of Mo or W, and favours moments in their place. In this crystal, atoms of Mo or W have moments, and their polyhedra share edges or faces. Not all such neighbours really bond. But if these do, their moments, their couplings and the gap may be false, and a form with shorter bonds may be more stable.", "The gap in r²SCAN+U+rVV10 may be too narrow, but a U on Mo or W can also open a gap in a crystal that is really a metal."]}, "run_times": {"this_property": ["r²SCAN+U+rVV10 finite-difference Γ-point phonons with their ground state (56 atoms, 6 k-points, spin-polarised): 15 min on 16 vCPUs (AMD EPYC).", "r²SCAN+U+rVV10 single point with Berry-phase polarisation, 29 runs (56 atoms, 12 k-points, spin-polarised): 31 s to 1.9 min each on 16 vCPUs, summing to 35 min.", "HSE06 single point (56 atoms, 2 k-points, spin-polarised): 67 s on 16 vCPUs (AMD EPYC).", "HSE06 DFPT permittivity and Born charges with their ground state (56 atoms, 2 k-points, spin-polarised): 4.1 h on 32 vCPUs (AMD EPYC).", "PBEsol+U single point, 2 runs (56 atoms, spin-polarised): 17 s (6 k-points) and 46 s (30 k-points) on 16 vCPUs (AMD EPYC).", "PBEsol+U single point with band energies, 2 runs (56 atoms, 30 k-points, bands at 29 k-points, spin-polarised): 93 s to 1.7 min each on 16 vCPUs (AMD EPYC).", "PBEsol+U DFPT permittivity and Born charges with their ground state (56 atoms, 2 k-points, spin-polarised): 12 min on 16 vCPUs (Intel Xeon).", "PBEsol+U DFPT permittivity and Born charges with their ground state (56 atoms, 8 k-points, further k-points of its own for the field's response, spin-polarised): 2.6 min on 16 vCPUs (AMD EPYC).", "Together these used 150 vCPU-hours."]}}